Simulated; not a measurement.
{"formula": "SrY5", "space_group": "Cm", "property": "plasma frequency and Fermi velocity", "method": {"name": "r²SCAN", "program": "The DFT code and BoltzTraP2 26.3.1", "known_error": "In our tests on 28 metals, its plasma frequencies missed the measured ones by 13% in the median and were mostly too high, most of all in the magnets Fe and FeSn, at 1.7 and 2.6 times the measured."}, "notes": ["BoltzTraP2 interpolated the bands from 396 irreducible k-points. The sums over the Fermi surface are at 300 K, without spin–orbit coupling. The plasma frequency is Drude's, unscreened. All electrons are taken to have one mean free path λ, which isn't calculated. Correlations that make electrons heavier are left out.", "These are the figures of the magnetic order that is given, and can change much with that order.", "The remaining notes are on the crystal's structure and ground state.", "r²SCAN can give a metal moments that are too large, or that the real one lacks, and can choose the wrong order."], "values": {"plasma_frequency_eV": 1.6, "rms_fermi_velocity_1e5_m_per_s": 1.81, "resistivity_times_mean_free_path_1e-16_ohm_m2": 38.7, "lowest_plasma_frequency_eV": 0.81, "highest_plasma_frequency_eV": 2.22, "resistivity_times_mean_free_path_along_best_axis_1e-16_ohm_m2": 21.5, "resistivity_times_mean_free_path_along_worst_axis_1e-16_ohm_m2": 105}, "structure": {"cell": {"a": 13.62, "b": 3.714, "c": 8.795, "beta": 104.27}, "sites": [["Sr", "2a", 0, 0, 0], ["Y", "2a", 0.0568, 0, 0.6035], ["Y", "2a", 0.3262, 0, 0.6579], ["Y", "2a", 0.3825, 0, 0.2889], ["Y", "2a", 0.6688, 0, 0.341], ["Y", "2a", 0.7272, 0, 0.9383]], "relaxed_in": "r²SCAN", "starting_structure": "a calculated one from the Alexandria database"}, "ground_state": {"method": "r²SCAN", "program": "dft", "energy_above_hull_meV_per_atom": 92, "magnetic_order": "antiferromagnetic"}, "notes_on_the_results": {"notes": ["The plasma frequency is 2.22 eV along b, 1.46 at 26° from the normal to the ab plane and 0.81 at 2° from [10−1], with a root mean square of 1.60. On their own k-mesh, these sums have 1.08 states per eV and atom at the Fermi level.", "The resistivity times λ is 21.5 × 10⁻¹⁶ Ω m² along b, 46.6 at 26° from the normal to the ab plane and 105 at 3° from [10−1], with a harmonic mean of 38.7."]}, "run_times": {"this_property": ["r²SCAN single point with band energies, 5 runs (12 atoms, 240 k-points, spin-polarised): from 94 s (bands at 64 k-points) to 3.4 min (bands at 320 k-points) on 16 vCPUs (Intel Xeon), summing to 13 min.", "BoltzTraP2, band interpolation and Boltzmann transport, 3 runs (12 atoms): from 4 s (20 bands, 64 irreducible k-points) to 5 s (22 bands, 396 irreducible k-points) on 4 vCPUs (AMD EPYC), summing to 13 s.", "Together these used 3.4 vCPU-hours."]}}